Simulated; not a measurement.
{"formula": "Ca2IrPd3Si4", "space_group": "P-4m2", "property": "electric field gradients and quadrupole couplings", "method": {"name": "r²SCAN", "program": "dft", "known_error": "In our tests on 74 crystals, 83 quadrupole couplings of various elements lay typically 10% from the measured ones, and within 25% four times in five, though small ones can be far off."}, "notes": ["Spin–orbit coupling is left out, which can move the gradients at and beside Ir. In our tests it moved some heavy elements' by next to nothing, and Bi's in Bi₂Se₃ by over half."], "caution": "Some of these results are doubtful; see the notes after them.", "values": {"sites": null}, "structure": {"cell": {"a": 4.078, "c": 10.294}, "sites": [["Ca", "2g", 0, 0.5, 0.2539], ["Ir", "1a", 0, 0, 0], ["Pd", "1b", 0.5, 0.5, 0], ["Pd", "2g", 0, 0.5, 0.6327], ["Si", "1c", 0.5, 0.5, 0.5], ["Si", "1d", 0, 0, 0.5], ["Si", "2g", 0, 0.5, 0.8715]], "relaxed_in": "r²SCAN", "starting_structure": "a calculated one from the Alexandria database"}, "ground_state": {"method": "r²SCAN", "program": "dft", "energy_above_hull_meV_per_atom": 55, "magnetic_order": "none"}, "notes_on_the_results": {"notes": ["The gradients are for atoms at rest. Vzz is the tensor's principal value of largest size, in 10²¹ V/m², and η its asymmetry. C_Q is the size of eQVzz/h, for ¹⁹¹Ir, which has spin 3/2 and Q = +816 mb (Stone, IAEA, INDC(NDS)-0833, 2021). A site's number counts its element's sites in the structure's order. None is given as a value, since a gradient at Ir didn't settle.", "The gradient at Ir didn't settle, since its Vzz of about +0.27 changes by 0.22 on a coarser mesh of k-points.", "Vzz at other sites: Ca +0.88, Pd1 +4.13, Pd2 −3.36, Si1 −3.62, Si2 −3.79, Si3 +1.93.", "At another element's site that isn't called unsure, a coarser mesh of k-points may change the gradient by up to a quarter, or by 0.04 × 10²¹ V/m² where it is small."]}, "run_times": {"this_property": ["r²SCAN single point with electric field gradients, 2 runs (10 atoms, 800 eV cutoff): 41 s (1,152 k-points) and 74 s (2,312 k-points) on 16 vCPUs (AMD EPYC)."]}}